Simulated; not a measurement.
{"formula": "La3Sn", "space_group": "Pm-3m", "property": "surface energy and work function", "of": {"face": "(1 1 0)", "terminations": ["LaSn, with 2 La at 1.78 Å beneath it as cut", "2 La, with LaSn at 1.79 Å beneath it as cut"]}, "method": {"name": "r²SCAN on a slab", "program": "dft", "known_error": "In our r²SCAN tests on four faces of Fe and Ni, work functions were 0.25 to 1.0 eV too low, and Fe's mean surface energy matched measurement; other magnets' are untested."}, "notes": ["The slab was started in the crystal's magnetic order, and no other was tried at the face.", "The surface stress is rough: in our test on one face of a metal, it went from 0.8 to 1.9 N/m with the mesh and the thickness.", "The cut breaks 16.7 La–La (3.57 Å) and 16.7 La–Sn (3.57 Å) bonds per nm², for the two new faces together.", "The slab's two sides differ, so its energy and stress are their means, and any pair of numbers is in the order of the terminations.", "The slab is bare and stoichiometric. A learned potential (PET-OMat) chose its cut and starting positions, from which r²SCAN relaxed it, with its middle held. A reconstruction may have been missed, and no other thickness was tried.", "The values leave out spin–orbit coupling."], "caution": "The crystal's structure or ground state is in some doubt; see the notes after the results.", "values": {"mean_surface_energy_J_per_m2": 0.95, "work_function_eV": [3.17, 2.75], "mean_tensile_surface_stress_averaged_over_directions_N_per_m": 0.7, "outer_atoms_move_out_from_slab_middle_A": [{"Sn": -0.25, "La": 0.01}, {"La": -0.01}]}, "structure": {"cell": {"a": 5.047}, "sites": [["La", "3c", 0, 0.5, 0.5], ["Sn", "1a", 0, 0, 0]], "relaxed_in": "r²SCAN", "starting_structure": "a calculated one from the Materials Project", "slab": {"atoms": 12, "thickness_A": 10.7, "surface_cell": {"a": 5.05, "b": 7.14, "gamma": 90.0}}}, "ground_state": {"method": "r²SCAN", "program": "dft", "energy_above_hull_meV_per_atom": 0, "magnetic_order": "ferromagnetic", "kind_of_order_is_decided_in_this_method": false}, "notes_on_the_results": {"notes": ["Another cut of this face gives 0.94 J/m².", "Another cut of this face gives 0.9 J/m².", "The remaining notes are on the crystal's structure and ground state.", "Learned potentials relaxed some other structures of this formula and put them higher, and DFT didn't calculate them, so one may still be lower.", "The magnetic order is undecided, since the lowest states are too close to rank with confidence. DFT often gives a metal weak moments that the real one lacks, so this one's may not be real."]}, "run_times": {"this_property": ["The learned potential PET-OMat, first guess at the structure, which DFT may not use (4 atoms): 10 s on 4 vCPUs (AMD EPYC).", "The learned potential PET-OMat, screening and relaxations of candidate slabs, 3 runs (at most 96 atoms): from 21 s (1 face) to 52 s (9 faces) on 16 vCPUs, summing to 97 s.", "r²SCAN relaxation in a fixed cell, 5 runs (spin-polarised, cell with vacuum): from 80 s (16 atoms, 36 k-points, 4 steps) to 8.1 min (24 atoms, 24 k-points, 8 steps) on 16 vCPUs (AMD EPYC), summing to 18 min.", "r²SCAN single point, 7 runs (spin-polarised): from 51 s (16 atoms, 64 k-points, cell with vacuum) to 4.7 min (24 atoms, 48 k-points, cell with vacuum) on 16 vCPUs (AMD EPYC), summing to 17 min.", "r²SCAN single point, 4 runs (4 atoms, spin-polarised): from 45 s (1,573 k-points) to 2.4 min (1,472 k-points) on 4 vCPUs (AMD EPYC), summing to 7.3 min.", "Together these used 10 vCPU-hours.", "These runs were for 5 cuts of its faces together."]}}